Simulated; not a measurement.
{"formula": "KLiSeF6", "space_group": "P312", "property": "effective masses", "method": {"name": "r²SCAN without spin–orbit coupling or phonons, as the bare bands' conductivity masses, averaged over each edge's carriers at 300 K", "program": "The DFT code and BoltzTraP2 26.3.1", "known_error": "We have no test on bands as narrow as its holes', whose masses depend strongly on the functional, and whose real carriers often hop as small polarons, while in our tests the electrons' masses of 12 semiconductors were 8% off HSE06's."}, "notes": ["A carrier's mass is the harmonic mean over directions.", "The distance to the next band is the least at one k-point, among the states within 0.1 eV of the edge.", "Values are capped at 50 mₑ. A heavier mass is only rough, and the interpolation's noise can make it far too light.", "Coordinates of k are in the reciprocal axes of the conventional cell.", "The remaining notes are on the crystal's structure and ground state.", "The gap of a halide in r²SCAN is typically 25 to 35% too narrow, by our tests."], "structure": {"cell": {"a": 5.268, "c": 5.76}, "sites": [["K", "1a", 0, 0, 0], ["Li", "1d", "1/3", "2/3", 0.5], ["Se", "1f", "2/3", "1/3", 0.5], ["F", "6l", 0.3797, 0.0125, 0.6906]], "relaxed_in": "r²SCAN", "starting_structure": "a calculated one from the Alexandria database"}, "values": {"electron_mass_mₑ": 1.9, "electron_masses_by_direction_mₑ": {"in the ab plane": 1.7, "along c": 2.7}, "electron_density_of_states_mass_mₑ": 1.8, "effective_density_of_conduction_states_at_300_K_per_cm3": 6.3e+19, "conduction_bottom_at": "A", "distance_to_the_next_conduction_band_eV": 0.61, "hole_mass_mₑ": 22, "hole_masses_by_direction_mₑ": {"in the ab plane": 16, "along c": "over 50"}, "hole_density_of_states_mass_mₑ": 28, "effective_density_of_valence_states_at_300_K_per_cm3": 3.6e+21, "valence_top_at": "near k = (0.62, −0.31, 0.27)", "distance_to_the_next_valence_band_eV": 2.23}, "ground_state": {"method": "r²SCAN", "program": "dft", "energy_above_hull_meV_per_atom": 90, "magnetic_order": "none"}, "notes_on_the_results": {"notes": ["Holes, whose edge lies at a point near k = (0.62, −0.31, 0.27): 16.0 mₑ in the ab plane and 89 along c, with a harmonic mean of 22.0. Their density-of-states mass, with all bands and valleys, is 27.6 mₑ. At the edge's own wavevector, the next band lies 2.37 eV lower. Among the states within 0.1 eV of the edge, that vertical distance falls to about 2.23 eV."]}, "run_times": {"this_property": ["r²SCAN single point with band energies, 3 runs (9 atoms, 81 k-points): from 7 s (bands at 1 k-point) to 24 s (bands at 150 k-points) on 4 vCPUs, summing to 40 s.", "r²SCAN single point with band energies, 2 runs (9 atoms, 81 k-points, bands at 320 k-points): 9 to 11 s each on 16 vCPUs (Intel Xeon).", "BoltzTraP2, band interpolation and Boltzmann transport (9 atoms, 3 bands, 165 irreducible k-points): 4 s on 4 vCPUs (AMD EPYC).", "Together these used 8.3 vCPU-minutes."]}}